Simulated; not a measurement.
{"formula": "NiCO3", "space_group": "R-3c", "property": "relaxed structure and ground state", "method": {"name": "BLYP", "program": "dft", "in_general": "The crystal is relaxed with density functional theory in a plane-wave PAW code, using BLYP, a GGA functional, with spin. DFT starts from a learned potential's guess (PET-MAD or PET-OMat) where that lies near the starting structure, and from the starting structure too where the guess goes far. A few collinear magnetic orders are tried wherever a moment survives, and the relaxation keeps the starting symmetry unless such an order lowers it. All this is at 0 K, for perfectly ordered crystals, without zero-point energy, spin–orbit coupling, a Hubbard U or long-range dispersion forces."}, "values": {"volume_Å3_per_atom": 9.58, "density_g_per_cm3": 4.12, "formation_energy_eV_per_atom": -1.135, "band_gap_eV": 1.65, "least_direct_gap_eV": 1.68, "magnetic_order": "antiferromagnetic", "net_spin_moment_μB_per_formula_unit": 0.0, "largest_atomic_spin_moment_μB": 1.56}, "structure": {"cell": {"a": 4.682, "c": 15.136}, "sites": [["Ni", "6b", 0, 0, 0], ["C", "6a", 0, 0, 0.25], ["O", "18e", 0.277, 0, 0.25]], "relaxed_in": "BLYP", "starting_structure": "a measured one from the Crystallography Open Database", "before_relaxation": {"space_group": "R-3c", "cell": {"a": 4.612, "c": 14.735}, "sites": [["Ni", "6b", 0, 0, 0], ["C", "6a", 0, 0, 0.25], ["O", "18e", 0.2799, 0, 0.25]]}}, "measured": ["Measured at an unlisted temperature: a = 4.612 Å and c = 14.735 Å (Pertlik, Acta Crystallographica C, 1986; COD 9007712). The relaxed volume is 5.9% larger. In the measured cell, the relaxed fractional coordinates put every atom within 0.02 Å of its measured place."], "notes_on_the_results": {"notes": ["Relaxed NiCO₃: space group R-3c, 10 atoms in the primitive cell, 9.58 Å³ per atom, 4.12 g/cm³", "Neighbours: Ni has 6 O at 2.12 Å [NiO₆ octahedron]. C has 3 O at 1.30 Å. O has 1 C at 1.30 Å and 2 Ni at 2.12 Å. The shortest Ni–Ni distance is 3.70 Å.", "Formation energy: −1.135 eV per atom, from ferromagnetic fcc Ni (space group Fm-3m), graphite (space group P6_3/mmc) and O₂ molecules.", "Magnetism: antiferromagnetic, with no net moment. Spins are opposed in all of the Ni–Ni pairs at 3.70 Å and in none at 4.68 Å. The spins form alternating (001) layers, 2.5 Å apart. The moments within atomic spheres, whose radii are about 0.4 of each atom's shortest bond and so grow with it, are Ni ±1.56 μB.", "This is the lowest state found from seven collinear starts. On the structure relaxed from parallel spins, rougher runs with fewer k-points give the states these energies in meV per Ni, by the share of Ni–Ni pairs that are opposed: this order (all at 3.70 Å and none at 4.68 Å), −32; 2/3 at 3.70 Å and 2/3 at 4.68 Å, −18.6; half at 3.70 Å and none at 4.68 Å, −16.4; half at 3.70 Å and 2/3 at 4.68 Å, −12.8; parallel, 0. With the full k-points, and relaxed only where that promised a gain, this state lies 32 meV per Ni below parallel spins. This order promised next to none, so its structure is the one to which the parallel start relaxed. The list leaves out further states, from −6.3 up.", "Band gap (BLYP): 1.65 eV, indirect, from a point near k = (0.24, 0.14, 1.01) to a point near k = (0.07, 0.33, 0.33). The least direct gap is 1.68 eV, at a point near k = (0.24, 0.16, 0.89). Here k is in the reciprocal axes of the conventional cell."]}, "run_times": {"this_calculation": ["BLYP single point, 12 runs: from 1 s (10 atoms, 108 k-points, light settings) to 10 s (10 atoms, 448 k-points, spin-polarised) on 4 vCPUs (AMD EPYC), summing to 52 s.", "BLYP relaxation (10 atoms, 100 k-points, spin-polarised, 7 steps): 12 s on 4 vCPUs (AMD EPYC).", "BLYP single point with band energies (10 atoms, 448 k-points, bands at 141 k-points, spin-polarised): 7 s on 16 vCPUs (AMD EPYC).", "BLYP single point with band energies, 2 runs (10 atoms, 448 k-points, spin-polarised): 13 s (bands at 76 k-points) and 35 s (bands at 59 k-points) on 4 vCPUs.", "Together these used 9.3 vCPU-minutes."]}}